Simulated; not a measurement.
{"formula": "Ba2GeSb4S10", "space_group": "P4_2/mbc", "property": "surface energy and band edges", "of": {"face": "(1 0 1)", "termination": "half a plane of Ba, with half a plane of S at 0.12 Å, half a plane of Ba at 0.29 Å and SbS at 0.52 Å beneath it as cut"}, "method": {"name": "r²SCAN+rVV10 on a slab, with HSE06 for the band edges that are marked so", "program": "dft", "known_error": "In our tests on ten faces, ionisation energies were on average 0.4 eV off in HSE06 and 0.8 in r²SCAN, and up to 1.1 and 1.7 too low (MgO), and seven faces' affinities 0.3 and 0.4 eV off on average, and up to 0.9 and 1.2; the surface energy is untested."}, "notes": ["The cut isn't flat, but goes round some atoms.", "The slab is bare and stoichiometric. A learned potential (PET-OMat) chose its cut and starting positions, from which r²SCAN+rVV10 relaxed it, with its middle held. A reconstruction may have been missed.", "The values leave out spin–orbit coupling.", "The remaining notes are on the crystal's structure and ground state.", "The gap in r²SCAN+rVV10 is typically 20 to 30% too narrow, by our tests."], "values": {"surface_energy_J_per_m2": 0.44, "ionisation_energy_eV": 4.77, "electron_affinity_eV": 3.36, "ionisation_energy_hse06_eV": 5.0, "electron_affinity_hse06_eV": 3.14, "gap_at_face_eV": 1.41, "tensile_surface_stress_averaged_over_directions_N_per_m": -0.3, "outer_atoms_move_out_from_slab_middle_A": {"Ba": -0.34}}, "structure": {"cell": {"a": 11.393, "c": 13.569}, "sites": [["Ba", "8g", 0.2334, 0.7334, 0.25], ["Ge", "4b", 0, 0, 0.25], ["Sb", "8h", 0.039, 0.845, 0], ["Sb", "8h", 0.1309, 0.4126, 0], ["S", "8h", 0.2306, 0.7437, 0], ["S", "16i", 0.0192, 0.1531, 0.3492], ["S", "16i", 0.021, 0.3185, 0.1335]], "relaxed_in": "r²SCAN+rVV10", "starting_structure": "a measured one from the Crystallography Open Database", "slab": {"atoms": 204, "thickness_A": 26.2, "surface_cell": {"a": 11.39, "b": 17.72, "gamma": 90.0}}}, "ground_state": {"method": "r²SCAN+rVV10", "program": "dft", "energy_above_hull_meV_per_atom": 0, "magnetic_order": "none"}, "notes_on_the_results": {"notes": ["The cut breaks 7.9 Ba–S (3.26 to 3.43 Å) and 4.0 Sb–S (2.45 to 2.88 Å) bonds per nm², besides 2.0 Sb–S (3.29 Å) contacts, for the two new faces together.", "Another cut of this face gives 0.47 J/m²."]}, "run_times": {"this_property": ["The learned potential PET-OMat, first guess at the structure, which DFT may not use (68 atoms): 10 s on 4 vCPUs (AMD EPYC).", "The learned potential PET-OMat, screening and relaxations of candidate slabs, 4 runs: from 60 s (at most 128 atoms, 1 face) to 8.4 min (at most 200 atoms, 6 faces) on 16 vCPUs (AMD EPYC), summing to 13 min.", "r²SCAN+rVV10 relaxation in a fixed cell, 7 runs (cell with vacuum): from 75 s (68 atoms, 4 k-points, 7 steps) to 4.6 min (204 atoms, 2 k-points, 8 steps) on 16 vCPUs (AMD EPYC), summing to 18 min.", "r²SCAN+rVV10 single point, 14 runs: from 20 s (68 atoms, 2×2×2 k-mesh) to 3.3 min (204 atoms, 4 k-points, cell with vacuum) on 16 vCPUs (AMD EPYC), summing to 18 min.", "r²SCAN+rVV10 single point with band energies, 5 runs: from 17 s (68 atoms, 4 k-points, bands at 1 k-point) to 12 min (204 atoms, 4 k-points, bands at 14 k-points, cell with vacuum) on 16 vCPUs, summing to 31 min.", "HSE06 single point (68 atoms, 2 k-points): 24 s on 32 vCPUs (AMD EPYC).", "HSE06 single point, 3 runs (cell with vacuum): from 6.0 min (68 atoms, 4 k-points) to 9.0 min (136 atoms, 2 k-points) on 16 vCPUs (AMD EPYC), summing to 24 min.", "Together these used 28 vCPU-hours.", "These runs were for 4 cuts of its faces together."]}}